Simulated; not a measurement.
{"formula": "Y5Sn3S", "space_group": "P6_3/mcm", "property": "Mössbauer parameters", "of": {"nucleus": "119Sn"}, "method": {"name": "r²SCAN", "program": "dft", "known_error": "In our tests its isomer shifts missed 27 measured ones by 0.12 mm/s on average, and its splittings were typically a quarter off, and too large for tin(II)."}, "notes": ["The parameters are for atoms at rest. Velocities are for the γ ray of 23.87 keV. The splitting has the sign of eQVzz, for the excited level's tabulated quadrupole moment Q of −132 mb (Stone, IAEA, INDC(NDS)-0833, 2021).", "The isomer shift is against CaSnO₃ or SnO₂, from the density at the nucleus by a straight line that is fitted to the measured shifts of 27 sites. How well it ranks similar crystals hasn't been tested.", "Spin–orbit coupling is left out, which can move the gradients at and beside Sn. In our tests it moved some heavy elements' by next to nothing, and Bi's in Bi₂Se₃ by over half."], "values": {"sites": {"Sn": {"isomer_shift_mm_per_s": 1.8, "quadrupole_splitting_mm_per_s": -0.92, "Vzz_1e21_V_per_m2": 11.1, "asymmetry": 0.02, "Vzz_axis": "along c"}}}, "structure": {"cell": {"a": 9.025, "c": 6.686}, "sites": [["Y", "4d", "1/3", "2/3", 0], ["Y", "6g", 0.2445, 0, 0.25], ["Sn", "6g", 0.6023, 0, 0.25], ["S", "2b", 0, 0, 0]], "relaxed_in": "r²SCAN", "starting_structure": "a guess, made by putting other elements into another crystal's structure, and relaxing or resizing it with learned potentials"}, "ground_state": {"method": "r²SCAN", "program": "dft", "energy_above_hull_meV_per_atom": 0, "magnetic_order": "none"}, "notes_on_the_results": {"notes": ["By Löwdin's projections, Sn's valence shell holds 1.37 s and 3.30 p electrons, of which the p orbital along the axis of Vzz holds 1.04 electrons, and the two across it 1.13 each on average. These counts move charge from anions to cations, so they compare only between sites with like neighbours, and to about 0.03 electron. In our tests an imbalance of under 0.2 electron followed the gradient poorly. In a few test crystals an s electron was worth about +3.6 mm/s of shift, and a p electron −0.4."]}, "run_times": {"this_property": ["r²SCAN single point with electric field gradients, 2 runs (18 atoms): 13 s (288 k-points) and 14 s (490 k-points) on 16 vCPUs (AMD EPYC).", "r²SCAN single point (18 atoms, 288 k-points): 23 s on 16 vCPUs (AMD EPYC).", "Together these used 13 vCPU-minutes."]}}